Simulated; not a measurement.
{"formula": "Ca2PdAl7", "space_group": "P-4m2", "property": "electric field gradients and quadrupole couplings", "method": {"name": "r²SCAN", "program": "our DFT code", "known_error": "In our tests on 74 crystals, 83 quadrupole couplings of various elements lay typically 10% from the measured ones, and within 25% four times in five, though small ones can be far off."}, "notes": ["The gradients are for atoms at rest. Vzz is the tensor's principal value of largest size. A coupling is the size of eQVzz/h, for the isotope's tabulated quadrupole moment Q (Stone, IAEA, INDC(NDS)-0833, 2021). A site's number counts its element's sites in the structure's order.", "The gradient at Pd is what is left of large parts that cancel. In our repeats of gradients over 0.3 × 10²¹ V/m² that passed our other checks, our DFT code's and VASP's sizes differed by over a quarter at 3 of 36 sites of Pd and 12 of 55 of Pt."], "caution": "Some of these results are doubtful; see the notes after them.", "structure": {"cell": {"a": 4.203, "c": 11.418}, "sites": [["Ca", "2g", 0, 0.5, 0.2412], ["Pd", "1a", 0, 0, 0], ["Al", "1b", 0.5, 0.5, 0], ["Al", "1c", 0.5, 0.5, 0.5], ["Al", "1d", 0, 0, 0.5], ["Al", "2g", 0, 0.5, 0.643], ["Al", "2g", 0, 0.5, 0.8697]], "relaxed_in": "r²SCAN", "starting_structure": "a calculated one from the Alexandria database"}, "values": {"sites": {"Ca": {"Vzz_1e21_V_per_m2": 0.84, "asymmetry": 0.63, "isotope": "43Ca", "quadrupole_coupling_size_MHz": 0.827, "highest_NQR_line_MHz": 0.17}, "Pd": {"Vzz_1e21_V_per_m2": -3.19, "asymmetry": 0.0, "isotope": "105Pd", "quadrupole_coupling_size_MHz": 50.9, "highest_NQR_line_MHz": 15.3}, "Al1": {"Vzz_1e21_V_per_m2": -1.04, "asymmetry": 0.0, "Vzz_axis": "along c", "isotope": "27Al", "quadrupole_coupling_size_MHz": 3.68, "highest_NQR_line_MHz": 1.1}, "Al2": {"Vzz_1e21_V_per_m2": -1.15, "asymmetry": 0.0, "Vzz_axis": "along c", "isotope": "27Al", "quadrupole_coupling_size_MHz": 4.09, "highest_NQR_line_MHz": 1.23}, "Al3": {"Vzz_1e21_V_per_m2": -1.23, "asymmetry": 0.0, "Vzz_axis": "along c", "isotope": "27Al", "quadrupole_coupling_size_MHz": 4.35, "highest_NQR_line_MHz": 1.3}, "Al4": {"Vzz_1e21_V_per_m2": -1.53, "asymmetry": 0.08, "Vzz_axis": "along c (towards a neighbouring Al)", "isotope": "27Al", "quadrupole_coupling_size_MHz": 5.41, "highest_NQR_line_MHz": 1.62}, "Al5": {"Vzz_1e21_V_per_m2": -0.28, "asymmetry": 0.32, "Vzz_axis": "along c (towards a neighbouring Al)", "isotope": "27Al", "quadrupole_coupling_size_MHz": 1.0, "highest_NQR_line_MHz": 0.295}}}, "ground_state": {"method": "r²SCAN", "program": "our DFT code", "energy_above_hull_meV_per_atom": 77, "magnetic_order": "none"}, "notes_on_the_results": {"notes": ["By Löwdin's projections, Al2's p orbital along the axis of Vzz holds 0.81 electrons, and the two across it 0.67 each on average; Al3's p orbital along the axis of Vzz holds 0.81 electrons, and the two across it 0.67 each on average; Al4's p orbital along the axis of Vzz holds 0.83 electrons, and the two across it 0.78 each on average. These counts move charge from anions to cations, so they compare only between sites with like neighbours, and to about 0.03 electron. In our tests an imbalance of under 0.2 electron followed the gradient poorly.", "At Ca and Pd, a coarser mesh of k-points may change the gradient by up to a quarter, or by 0.04 × 10²¹ V/m² where it is small."]}, "run_times": {"this_property": ["Our DFT code, r²SCAN single point with electric field gradients, 2 runs (10 atoms): 8 s (968 k-points) and 12 s (1,960 k-points) on 16 vCPUs (AMD EPYC).", "Our DFT code, r²SCAN single point (10 atoms, 432 k-points): 28 s on 4 vCPUs (Intel Xeon).", "Together these used 7.2 vCPU-minutes."]}}